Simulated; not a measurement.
{"formula": "Cu3ZnF7", "space_group": "R3m", "property": "Bader charges", "method": {"name": "r²SCAN+U (U = 3 eV on Cu), with Bader's analysis of the density", "program": "our DFT code", "known_error": "In our tests on over 100 crystals, our DFT code's and VASP's mean charges of an element differed by 0.01 e in the median, and by about 0.3 e at most, in perchlorates, where our DFT code's match a calculation with all the electrons."}, "notes": ["A Bader charge is not an oxidation state: in a salt it's usually smaller, and in an alloy it also counts how the atoms share the space.", "Our own script averages the atoms' charges, and gives any maximum of the density on a bond between two like atoms of a non-metal or metalloid to those atoms.", "Electrons between the atoms, as in an electride, count as an atom's unless the density has a maximum there.", "The remaining notes are on the crystal's structure and ground state.", "r²SCAN+U can choose the wrong magnetic order, or give one to a crystal that really has none."], "caution": "The crystal's structure or ground state is in some doubt; see the notes after the results.", "structure": {"cell": {"a": 8.625, "c": 7.128}, "sites": [["Cu", "9b", 0.124, 0.876, 0], ["Zn", "3a", 0, 0, 0.5758], ["F", "3a", 0, 0, 0.8598], ["F", "9b", 0.2105, 0.7895, 0.1972], ["F", "9b", 0.2025, 0.7975, 0.7752]], "relaxed_in": "r²SCAN+U (U = 3 eV on Cu)", "starting_structure": "a calculated one from the Alexandria database"}, "values": {"mean_charges_e": {"Cu": 1.24, "Zn": 1.49, "F": -0.75}, "mean_basin_volumes_Å3": {"Cu": 11.5, "Zn": 11.6, "F": 15.2}}, "ground_state": {"method": "r²SCAN+U", "program": "our DFT code", "energy_above_hull_meV_per_atom": 172, "magnetic_order": "ferromagnetic", "kind_of_order_is_decided_in_this_method": false}, "notes_on_the_results": {"notes": ["The remaining notes are on the crystal's structure and ground state.", "The lowest calculated mixture of competing phases rests on the fitted energy of Cu, with which that metal's compounds are usually off by 0.1 eV for each of its atoms, and seldom by over 0.3. Alloys and other metal-rich compounds of Cu are left out in r²SCAN+U, and one of them might lower the mixture.", "The magnetic order is undecided, since the lowest states are too close to rank with confidence.", "The ground state's Fermi level lies about 0.3 eV above a gap of about 1.5 eV, with 1 electron between them for every 11 atoms.", "The crystal comes out as a metal with its U, which suits insulators: a U favours moments, and an order of charges or orbitals that would open a gap can be missed."]}, "run_times": {"this_property": ["Our DFT code, r²SCAN+U single point with Bader charges (11 atoms, 800 k-points, spin-polarised): 46 s on 16 vCPUs (AMD EPYC)."]}}